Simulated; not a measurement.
{"formula": "YSc2ZrSb2", "space_group": "I4mm", "property": "electric field gradients and quadrupole couplings", "method": {"name": "r²SCAN", "program": "dft", "known_error": "In our tests on 74 crystals, none a known magnet or with a U, 83 quadrupole couplings lay typically 10% from the measured ones, but small ones can be far off, and in four salts with nearly degenerate d orbitals Fe's Mössbauer splittings were mostly 1.6 to 3 times too large."}, "notes": ["The gradients are for atoms at rest. Vzz is the tensor's principal value of largest size. A coupling is the size of eQVzz/h, for the isotope's tabulated quadrupole moment Q (Stone, IAEA, INDC(NDS)-0833, 2021). A site's number counts its element's sites in the structure's order.", "Spin–orbit coupling is left out, which can move the gradients at and beside Sb. In our tests it moved some heavy elements' by next to nothing, and Bi's in Bi₂Se₃ by over half.", "The gradients are those of the magnetic state, whose order, uneven filling of the orbitals or slight distortion can give a site a gradient or an asymmetry that the structure's symmetry forbids. Where it makes a site's atoms differ, the largest is given. An NQR line leaves out the hyperfine field of that order, which would split it."], "caution": "Some of these results are doubtful; see the notes after them.", "values": {"sites": {"Y": {"Vzz_1e21_V_per_m2": -4.31, "asymmetry": 0.0}, "Sc": {"Vzz_1e21_V_per_m2": 1.79, "asymmetry": 0.71, "isotope": "45Sc", "quadrupole_coupling_size_MHz": 9.54, "highest_NQR_line_MHz": 1.93}, "Zr": {"Vzz_1e21_V_per_m2": -7.15, "asymmetry": 0.0, "isotope": "91Zr", "quadrupole_coupling_size_MHz": 30.4, "highest_NQR_line_MHz": 9.12}, "Sb1": {"Vzz_1e21_V_per_m2": 6.36, "asymmetry": 0.0, "Vzz_axis": "along c (towards a neighbouring Zr)", "isotope": "121Sb", "quadrupole_coupling_size_MHz": 83.5, "highest_NQR_line_MHz": 25.0}, "Sb2": {"Vzz_1e21_V_per_m2": -4.04, "asymmetry": 0.0, "Vzz_axis": "along c (towards a neighbouring Y)", "isotope": "121Sb", "quadrupole_coupling_size_MHz": 53.1, "highest_NQR_line_MHz": 15.9}}}, "structure": {"cell": {"a": 4.228, "c": 16.202}, "sites": [["Y", "2a", 0, 0, 0], ["Sc", "4b", 0, 0.5, 0.184], ["Zr", "2a", 0, 0, 0.3579], ["Sb", "2a", 0, 0, 0.5487], ["Sb", "2a", 0, 0, 0.8138]], "relaxed_in": "r²SCAN", "starting_structure": "a calculated one from the Open Quantum Materials Database"}, "ground_state": {"method": "r²SCAN", "program": "dft", "energy_above_hull_meV_per_atom": 80, "magnetic_order": "ferromagnetic", "kind_of_order_is_decided_in_this_method": false}, "notes_on_the_results": {"notes": ["By Löwdin's projections, Sb1's p orbital along the axis of Vzz holds 1.31 electrons, and the two across it 1.33 each on average; Sb2's p orbital along the axis of Vzz holds 1.33 electrons, and the two across it 1.29 each on average. These counts move charge from anions to cations, so they compare only between sites with like neighbours, and to about 0.03 electron. In our tests an imbalance of under 0.2 electron followed the gradient poorly.", "At Y, Sc and Zr, a coarser mesh of k-points may change the gradient by up to a quarter, or by 0.04 × 10²¹ V/m² where it is small.", "The remaining notes are on the crystal's structure and ground state.", "The magnetic order is undecided, since the lowest states are too close to rank with confidence. DFT often gives a metal weak moments that the real one lacks, so this one's may not be real."]}, "run_times": {"this_property": ["r²SCAN single point with electric field gradients, 2 runs (6 atoms, spin-polarised): 47 s (1,600 k-points) and 53 s (3,087 k-points) on 16 vCPUs (Intel Xeon).", "r²SCAN single point (6 atoms, 576 k-points, spin-polarised): 2.1 min on 4 vCPUs (Intel Xeon).", "Together these used 35 vCPU-minutes."]}}